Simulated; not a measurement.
{"material": "amorphous SiO₂/largely crystalline HfO₂ with an oxide layer of 50% Al and 50% Ti, at 3.6×10¹⁴ cations/cm²", "family": "thinner and thicker dipole layers between amorphous silica and largely crystalline hafnia", "design": {"dopant": "Al", "codopant": "Ti", "share": 50, "cations": 4}, "added_cations_1e14_per_cm2": {"Al": 1.81, "Ti": 1.81}, "method": "Learned potentials made this structure. NEP89 quenched the two films, and PET-MAD relaxed them, and then, with every mass set to 25 u, melted the middle of the stack at 5000 K, held it at 3200 K for 4.5 ps, cooled it to 1400 K in 9 ps and then to 100 K, and relaxed it. r²SCAN at 500 eV (PAW, Γ point, dipole correction) then relaxed it for up to 12 steps, towards 0.12 eV/Å. Atoms tagged 0 stayed where the potentials put them, and those tagged 2 moved as one body. The undoped stacks' and crystalline oxides' values were calculated beforehand in the DFT code, with the same PAW files. A threshold shift is the vacuum step of a blank, which is the same stack with a layer of HfO₂, less this stack's. The blank's layer has as many cations as this one. What HSE06 adds to the blank is taken from a blank with eight. No cell was tested for whether bonds still join the silica to the hafnia.", "check_against_measurements": "At this dose the method failed its check. With La, Al and Y, mean shifts from the blank were 0.165 V off, where predicting no shift gives 0.166, though the three came out in the measured order. From the stack with no layer, which wasn't the check's zero, they were 0.05 V off. The measured values were interpolated or scaled from other doses, and the other elements and quantities are unchecked at this one. Measured with Al alone, in other stacks: +40 mV for each 10¹⁴/cm² (Suarez-Segovia et al., IEEE Electron Device Letters), and +0.12 V for 0.56 nm of its oxide (Zheng et al., IEEE Transactions on Electron Devices, 2022). Measured with Ti alone, in other stacks: about +0.25 V for 1 nm of its oxide (Maeng et al., Applied Physics Letters 96, 082905, 2010).", "limits": "There is no silicon channel, gate metal or fixed charge, and the layer was put at the interface by hand. The potentials have no explicit long-range electrostatics. PET-MAD's energies favour large dipoles more than r²SCAN's do, so it probably exaggerates differences between layers. The slab's free faces can set its gap. The melt's height is fixed by an assumed volume for each oxide, which the added thickness mostly repeats.", "note": "This is one small glass. Its step scatters from glass to glass by 0.6 to 1.2 V, depending on the layer, so only the mean of many is a prediction. A state's shares are as the DFT code divides it among the atoms, and another division would give other shares.", "zero_of_the_shifts": "The blank only adds HfO₂ to HfO₂, which should shift nothing, yet its vacuum step lies 0.21 ± 0.05 V from that of the stack with no layer, for an unknown cause. So the zero of these shifts is unsure by about that much, and those from the blank were mostly more negative than the measured ones.", "threshold_shift_of_all_cells_V": {"mean": 0.027, "standard_error": 0.071, "cells": 127, "mean_from_the_stack_with_no_layer": 0.244}, "r2SCAN": {"vacuum_step_hafnia_less_silica_eV": -1.269, "slab_gap_eV": 3.208, "highest_filled_state_shares": {"Si": 0.0, "O": 0.95, "Hf": 0.02, "Al": 0.01, "Ti": 0.01}, "lowest_empty_state_shares": {"Si": 0.0, "O": 0.18, "Hf": 0.03, "Al": 0.0, "Ti": 0.78}, "threshold_shift_V": 0.088, "largest_force_left_eV_per_angstrom": 0.114, "dopants": {"Al": {"effective_coordination_number": 4.04, "oxygen_bond_angstrom": 1.815, "share_of_its_oxygens_on_Si": 0.25, "share_of_its_oxygens_on_Hf": 0.62}, "Ti": {"effective_coordination_number": 4.36, "oxygen_bond_angstrom": 1.899, "share_of_its_oxygens_on_Si": 0.12, "share_of_its_oxygens_on_Hf": 0.75}}, "Si_O_Si_bridges": 43, "oxygens_on_one_Si": 10, "O_O_bonds": 0}, "structure_from_the_learned_potentials": {"cell_angstrom": [10.5, 10.5, 28.0], "elements": "Si Si O O O Si O Si Si O O Si O O Si O O O O O O Si O O Si Si Si Si O O O Si O O O O Si O Si O O O O O Si O O O Si O O Si O Si O O Si O O O Si O Si O O O O O Si O Si O O O O Hf O Hf O Hf O O Hf O Hf Hf O O Hf O O O Hf O Hf O Hf O O O Hf O Hf O Hf Hf O Hf O O O O O O O O O O O O Hf O O O O Hf Hf O O Hf O O O Hf Hf Hf O Hf O O Hf O O O O O O O O Al Ti O Ti O Al", "tags": "01101100010001111011011010111101100111011111110010010011101000001100010021211111222212222112121221111122111221211121212122121212122221222111221111111111111", "positions_angstrom": [[5.265, 9.789, 6.355], [7.635, 5.712, 9.414], [1.193, 6.248, 13.696], [4.364, 3.748, 6.76], [8.652, 5.096, 10.538], [0.58, 4.735, 13.398], [2.082, 4.79, 7.411], [4.171, 7.804, 8.368], [0.012, 1.104, 7.082], [5.239, 7.978, 12.171], [4.382, 6.175, 8.088], [0.307, 8.926, 6.09], [2.952, 1.602, 7.565], [9.565, 1.765, 13.105], [9.149, 9.018, 11.251], [7.62, 3.29, 14.104], [6.049, 5.238, 15.19], [5.263, 8.869, 7.733], [9.78, 2.579, 10.645], [9.622, 0.032, 11.098], [6.665, 4.502, 8.881], [3.801, 8.44, 11.485], [1.794, 2.93, 9.306], [0.81, 10.486, 6.194], [10.2, 1.405, 11.687], [8.231, 9.89, 6.327], [2.535, 7.142, 13.643], [6.734, 7.628, 11.569], [1.416, 3.706, 14.315], [3.417, 9.901, 12.072], [0.596, 0.721, 8.58], [6.16, 3.77, 14.571], [9.566, 5.066, 13.868], [3.448, 6.298, 5.719], [4.139, 8.991, 5.429], [7.514, 9.012, 11.368], [2.829, 0.817, 11.558], [6.325, 2.679, 11.109], [2.056, 1.378, 8.898], [2.636, 7.518, 12.065], [9.456, 8.197, 9.887], [3.886, 6.413, 14.053], [6.668, 6.759, 10.221], [5.155, 3.772, 13.304], [10.009, 4.18, 10.49], [3.776, 2.005, 12.036], [1.498, 8.148, 5.299], [10.365, 4.466, 8.887], [8.576, 1.981, 14.348], [6.758, 9.815, 5.669], [2.825, 8.132, 7.51], [5.787, 3.474, 9.757], [8.307, 6.558, 8.18], [2.994, 7.885, 5.902], [3.984, 8.2, 9.913], [2.908, 0.566, 9.957], [4.912, 3.122, 11.879], [8.932, 0.849, 6.719], [9.756, 8.256, 12.526], [9.318, 9.075, 5.401], [3.603, 5.219, 6.98], [0.397, 2.699, 6.972], [4.455, 2.186, 7.367], [5.073, 0.924, 6.53], [4.552, 4.158, 10.63], [0.51, 4.541, 11.746], [5.297, 2.321, 8.766], [10.45, 8.149, 7.509], [1.056, 3.74, 8.08], [7.308, 6.801, 12.845], [9.045, 8.014, 8.338], [8.076, 9.159, 7.76], [2.056, 5.611, 22.641], [9.303, 1.616, 18.554], [9.051, 5.611, 22.637], [8.793, 8.364, 16.944], [5.127, 8.459, 15.36], [3.694, 5.444, 18.366], [7.799, 7.61, 15.246], [7.464, 0.523, 18.607], [9.044, 2.801, 22.697], [2.05, 0.36, 22.647], [0.302, 1.652, 22.275], [0.306, 0.399, 20.691], [8.968, 3.171, 17.279], [9.058, 9.49, 21.177], [9.056, 0.362, 22.649], [0.301, 3.125, 20.889], [3.803, 6.901, 22.273], [9.525, 2.219, 15.642], [9.36, 6.854, 18.2], [5.553, 8.05, 22.7], [7.503, 5.744, 18.495], [5.549, 0.36, 22.633], [9.265, 7.01, 13.993], [7.311, 0.393, 20.691], [2.054, 4.238, 21.17], [10.313, 7.604, 15.621], [2.053, 4.576, 19.136], [1.79, 1.545, 17.792], [5.43, 8.686, 17.298], [5.518, 9.902, 19.012], [9.048, 4.236, 21.171], [7.289, 5.647, 20.691], [0.368, 5.507, 18.497], [3.598, 0.461, 18.427], [3.584, 4.022, 16.856], [5.546, 4.24, 21.174], [2.056, 2.803, 22.698], [7.817, 4.725, 16.897], [2.053, 8.053, 22.699], [0.2, 9.457, 17.076], [2.02, 9.798, 19.176], [2.55, 1.2, 15.278], [7.308, 8.371, 20.888], [4.5, 2.13, 18.55], [5.548, 5.608, 22.652], [8.998, 9.633, 19.008], [3.791, 0.391, 20.686], [0.388, 4.039, 17.093], [5.554, 9.482, 21.17], [5.546, 2.801, 22.698], [1.753, 6.715, 17.51], [3.804, 8.367, 20.88], [7.339, 9.906, 16.947], [3.798, 1.651, 22.267], [1.977, 2.948, 16.125], [3.8, 3.115, 20.872], [5.605, 4.611, 18.669], [7.302, 6.9, 22.275], [0.306, 8.371, 20.878], [0.308, 5.648, 20.686], [7.296, 3.121, 20.878], [0.363, 0.303, 18.576], [0.306, 6.904, 22.269], [2.055, 9.489, 21.172], [3.807, 5.644, 20.689], [5.802, 6.959, 14.319], [4.872, 0.26, 16.648], [4.406, 7.186, 18.041], [7.299, 1.654, 22.269], [9.058, 8.051, 22.701], [7.011, 7.528, 17.798], [7.049, 2.298, 17.74], [9.101, 4.426, 19.084], [5.642, 2.659, 15.68], [1.302, 1.189, 11.914], [7.585, 0.758, 14.622], [4.874, 0.311, 14.159], [5.418, 3.116, 17.48], [1.511, 8.237, 16.464], [2.296, 8.462, 14.641], [3.549, 10.197, 15.138], [2.998, 9.33, 16.914], [6.026, 0.846, 15.366]]}, "structure_after_r2SCAN": {"cell_angstrom": [10.5, 10.5, 28.0], "elements": "Si Si O O O Si O Si Si O O Si O O Si O O O O O O Si O O Si Si Si Si O O O Si O O O O Si O Si O O O O O Si O O O Si O O Si O Si O O Si O O O Si O Si O O O O O Si O Si O O O O Hf O Hf O Hf O O Hf O Hf Hf O O Hf O O O Hf O Hf O Hf O O O Hf O Hf O Hf Hf O Hf O O O O O O O O O O O O Hf O O O O Hf Hf O O Hf O O O Hf Hf Hf O Hf O O Hf O O O O O O O O Al Ti O Ti O Al", "tags": "01101100010001111011011010111101100111011111110010010011101000001100010021211111222212222112121221111122111221211121212122121212122221222111221111111111111", "positions_angstrom": [[5.265, 9.789, 6.355], [7.607, 5.73, 9.41], [1.004, 6.249, 13.696], [4.364, 3.748, 6.76], [8.626, 5.119, 10.526], [0.4, 4.733, 13.406], [2.082, 4.79, 7.411], [4.171, 7.804, 8.368], [0.012, 1.104, 7.082], [5.104, 7.959, 12.16], [4.382, 6.175, 8.088], [0.307, 8.926, 6.09], [2.952, 1.602, 7.565], [9.336, 1.734, 13.106], [9.032, 9.024, 11.247], [7.382, 3.277, 14.113], [5.836, 5.262, 15.155], [5.263, 8.869, 7.733], [9.713, 2.584, 10.654], [9.511, 0.036, 11.096], [6.665, 4.502, 8.881], [3.664, 8.432, 11.473], [1.793, 2.929, 9.303], [0.81, 10.486, 6.194], [10.071, 1.404, 11.716], [8.231, 9.89, 6.327], [2.332, 7.16, 13.623], [6.608, 7.625, 11.55], [1.165, 3.709, 14.387], [3.29, 9.887, 12.071], [0.596, 0.721, 8.58], [5.925, 3.778, 14.574], [9.367, 5.06, 13.809], [3.448, 6.298, 5.719], [4.139, 8.991, 5.429], [7.392, 9.005, 11.332], [2.709, 0.815, 11.582], [6.235, 2.716, 11.135], [2.056, 1.378, 8.898], [2.466, 7.536, 12.04], [9.405, 8.202, 9.898], [3.686, 6.432, 14.024], [6.594, 6.752, 10.199], [4.96, 3.815, 13.274], [9.966, 4.181, 10.481], [3.665, 2.018, 12.007], [1.498, 8.148, 5.299], [10.365, 4.466, 8.887], [8.311, 1.943, 14.336], [6.758, 9.815, 5.669], [2.825, 8.132, 7.51], [5.751, 3.493, 9.754], [8.307, 6.558, 8.18], [2.994, 7.885, 5.902], [3.922, 8.201, 9.907], [2.842, 0.558, 9.988], [4.788, 3.147, 11.844], [8.932, 0.849, 6.719], [9.605, 8.27, 12.546], [9.318, 9.075, 5.401], [3.603, 5.219, 6.98], [0.397, 2.699, 6.972], [4.455, 2.186, 7.367], [5.073, 0.924, 6.53], [4.467, 4.167, 10.569], [0.441, 4.527, 11.759], [5.297, 2.321, 8.766], [10.45, 8.149, 7.509], [1.056, 3.74, 8.08], [7.158, 6.792, 12.827], [9.045, 8.014, 8.338], [8.076, 9.159, 7.76], [1.738, 5.554, 22.681], [8.986, 1.544, 18.576], [8.734, 5.554, 22.678], [8.508, 8.299, 16.955], [4.892, 8.43, 15.38], [3.399, 5.389, 18.421], [7.577, 7.596, 15.223], [7.158, 0.443, 18.639], [8.727, 2.744, 22.737], [1.733, 0.303, 22.687], [-0.015, 1.595, 22.315], [-0.011, 0.342, 20.732], [8.651, 3.091, 17.311], [8.741, 9.433, 21.218], [8.739, 0.305, 22.689], [-0.016, 3.068, 20.929], [3.486, 6.843, 22.313], [9.218, 2.142, 15.669], [9.045, 6.771, 18.201], [5.236, 7.993, 22.74], [7.196, 5.686, 18.534], [5.232, 0.303, 22.674], [9.063, 7.001, 13.974], [6.994, 0.336, 20.731], [1.737, 4.181, 21.21], [10.07, 7.55, 15.641], [1.743, 4.524, 19.172], [1.464, 1.496, 17.834], [5.14, 8.624, 17.321], [5.213, 9.838, 19.042], [8.731, 4.179, 21.212], [6.972, 5.59, 20.731], [0.06, 5.443, 18.533], [3.293, 0.41, 18.462], [3.285, 3.991, 16.889], [5.229, 4.183, 21.214], [1.738, 2.746, 22.738], [7.442, 4.614, 16.962], [1.736, 7.996, 22.739], [-0.094, 9.39, 17.113], [1.709, 9.74, 19.211], [2.239, 1.169, 15.336], [6.99, 8.314, 20.928], [4.163, 2.091, 18.536], [5.231, 5.551, 22.692], [8.695, 9.566, 19.052], [3.474, 0.334, 20.726], [0.065, 3.979, 17.133], [5.237, 9.425, 21.21], [5.229, 2.744, 22.738], [1.433, 6.676, 17.547], [3.487, 8.31, 20.92], [7.06, 9.851, 16.966], [3.481, 1.594, 22.307], [1.677, 2.922, 16.189], [3.483, 3.058, 20.913], [5.296, 4.544, 18.729], [6.985, 6.843, 22.315], [-0.011, 8.314, 20.918], [-0.01, 5.591, 20.726], [6.979, 3.064, 20.919], [0.059, 0.236, 18.614], [-0.011, 6.847, 22.309], [1.738, 9.432, 21.212], [3.49, 5.587, 20.729], [5.602, 6.983, 14.288], [4.59, 0.22, 16.671], [4.104, 7.125, 18.068], [6.982, 1.597, 22.309], [8.741, 7.993, 22.741], [6.714, 7.449, 17.772], [6.722, 2.204, 17.766], [8.791, 4.362, 19.113], [5.373, 2.672, 15.68], [1.18, 1.18, 11.966], [7.271, 0.748, 14.579], [4.555, 0.312, 14.207], [5.126, 3.079, 17.5], [1.22, 8.178, 16.488], [2.051, 8.448, 14.646], [3.245, 10.177, 15.191], [2.714, 9.29, 16.947], [5.74, 0.836, 15.388]]}, "run_times": ["melt and quench of 2 cells with the learned potential PET-MAD, 64 runs (155 atoms): 1,878 to 4,129 s each on 4 vCPUs (AMD EPYC, Intel Xeon).", "r²SCAN relaxation, 128 runs (155 atoms): 105 to 705 s each on 16 vCPUs (AMD EPYC, Intel Xeon).", "HSE06 single point, 4 runs (155 atoms): 358 to 824 s each on 16 vCPUs (AMD EPYC, Intel Xeon)."]}